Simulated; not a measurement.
{"series": "The ions of WCpHₙ, in the gas", "what_changes": "the number of H ligands, n", "about": "These values are gathered from the members' own records, and the series may have further members that aren't given here. A pair of members is compared in the methods that have both. The methods disagree on it if two put it in opposite orders, each by more than any stated margin, and it's otherwise too close to tell if one is within that margin. Signs are counted likewise. A percentage is null where the mean size is within the margin. Agreement between methods doesn't show that they're right.", "quantities": [{"quantity": "the vertical ionisation energy, in eV", "methods_and_checks": ["Single points in PySCF, in a triple-zeta basis with diffuse functions (quadruple zeta for CCSD(T)), on ωB97X-D3(BJ) structures, with a shared spin–orbit shift and, unless the value is vertical, zero-point energy. A member may never have been made. The check that follows covers only the members that are marked as within it. On 24 measured vertical ionisation energies of transition metals' compounds (d⁰ and d¹⁰ halides and oxides, metallocenes and two carbonyls), ωB97M-V is off by a mean of 0.22 eV (2.3%), which passes the limit of 5% that was set beforehand, as do its trends."], "members": [{"member": "WCp", "note": "The sextet of WCp lies too close to its quartet to be sure of its spin. WCp keeps 1 imaginary mode, of up to 73i cm⁻¹, which pushing the atoms that way didn't remove.", "ωB97M-V": 6.05, "PBE0-D3(BJ)": 6.18, "r²SCAN-D4": 6.24, "B2GP-PLYP-D3(BJ)": 6.1, "CCSD(T)": 6.19}, {"member": "WCpH", "ωB97M-V": 6.47, "PBE0-D3(BJ)": 6.42, "r²SCAN-D4": 6.43, "B2GP-PLYP-D3(BJ)": 6.53, "CCSD(T)": 6.55}, {"member": "WCpH2", "note": "The methods disagree on the spin of WCpH2: the doublet is lower in B2GP-PLYP-D3(BJ), by up to 0.05 eV. The relaxed WCpH2 is taken as the quartet in every method. ", "ωB97M-V": 7.41, "PBE0-D3(BJ)": 7.41, "r²SCAN-D4": 7.4, "B2GP-PLYP-D3(BJ)": 7.35, "CCSD(T)": 7.45}], "agreement": {"margin": 0.05, "all methods": {"on_each_member's_sign": {"agree": 3, "disagree": 0}, "on_each_pair's_order": {"agree": 3, "disagree": 0}}, "PBE0-D3(BJ) against ωB97M-V": {"on_each_member's_sign": {"agree": 3, "disagree": 0}, "on_each_pair's_order": {"agree": 3, "disagree": 0}, "mean_difference": 0.0267, "mean_absolute_difference_as_percent_of_the_mean_size": 0.9, "mean_absolute_difference_in_changes_between_members_as_percent_of_their_mean_size": 13.2}, "r²SCAN-D4 against ωB97M-V": {"on_each_member's_sign": {"agree": 3, "disagree": 0}, "on_each_pair's_order": {"agree": 3, "disagree": 0}, "mean_difference": 0.0467, "mean_absolute_difference_as_percent_of_the_mean_size": 1.2, "mean_absolute_difference_in_changes_between_members_as_percent_of_their_mean_size": 16.9}, "B2GP-PLYP-D3(BJ) against ωB97M-V": {"on_each_member's_sign": {"agree": 3, "disagree": 0}, "on_each_pair's_order": {"agree": 3, "disagree": 0}, "mean_difference": 0.0167, "mean_absolute_difference_as_percent_of_the_mean_size": 0.9, "mean_absolute_difference_in_changes_between_members_as_percent_of_their_mean_size": 8.8}, "CCSD(T) against ωB97M-V": {"on_each_member's_sign": {"agree": 3, "disagree": 0}, "on_each_pair's_order": {"agree": 3, "disagree": 0}, "mean_difference": 0.0867, "mean_absolute_difference_as_percent_of_the_mean_size": 1.3, "mean_absolute_difference_in_changes_between_members_as_percent_of_their_mean_size": 7.4}}}, {"quantity": "the adiabatic ionisation energy, in eV", "methods_and_checks": ["Single points in PySCF, in a triple-zeta basis with diffuse functions (quadruple zeta for CCSD(T)), on ωB97X-D3(BJ) structures, with a shared spin–orbit shift and, unless the value is vertical, zero-point energy. A member may never have been made. Each ion has the lowest form that any start reached. Other isomers weren't searched for, and may lie lower. The check that follows covers only the members that are marked as within it. On 23 measured adiabatic ionisation energies of transition metals' compounds (small oxides, carbonyls, Cp compounds and three monofluorides), ωB97M-V is off by a mean of 0.22 eV (2.9%), which passes the limit of 5% that was set beforehand, as do its trends."], "members": [{"member": "WCp", "note": "The methods disagree on the spin of WCp⁺: the triplet is lower in B2GP-PLYP-D3(BJ), by up to 0.04 eV. The relaxed WCp⁺ is taken as the quintet in every method. With the spin–orbit shift, which the relaxation lacks, the relaxed WCp⁺ is 0.10 eV higher than at the neutral's structure, so it may not be the lowest form. Its own record has more doubts.", "ωB97M-V": 6.2, "PBE0-D3(BJ)": 6.23, "r²SCAN-D4": 6.22, "B2GP-PLYP-D3(BJ)": 6.3, "CCSD(T)": 6.32}, {"member": "WCpH", "ωB97M-V": 6.31, "PBE0-D3(BJ)": 6.26, "r²SCAN-D4": 6.27, "B2GP-PLYP-D3(BJ)": 6.35, "CCSD(T)": 6.36}, {"member": "WCpH2", "note": "The methods disagree on the spin of WCpH2: the doublet is lower in B2GP-PLYP-D3(BJ), by up to 0.05 eV. The relaxed WCpH2 is taken as the quartet in every method. Its own record has more doubts.", "ωB97M-V": 6.87, "PBE0-D3(BJ)": 6.75, "r²SCAN-D4": 6.73, "B2GP-PLYP-D3(BJ)": 6.69, "CCSD(T)": 6.79}], "agreement": {"margin": 0.05, "all methods": {"on_each_member's_sign": {"agree": 3, "disagree": 0}, "on_each_pair's_order": {"agree": 2, "disagree": 0, "too_close_to_tell": 1}}, "PBE0-D3(BJ) against ωB97M-V": {"on_each_member's_sign": {"agree": 3, "disagree": 0}, "on_each_pair's_order": {"agree": 2, "disagree": 0, "too_close_to_tell": 1}, "mean_difference": -0.0467, "mean_absolute_difference_as_percent_of_the_mean_size": 1.0, "mean_absolute_difference_in_changes_between_members_as_percent_of_their_mean_size": 22.4}, "r²SCAN-D4 against ωB97M-V": {"on_each_member's_sign": {"agree": 3, "disagree": 0}, "on_each_pair's_order": {"agree": 2, "disagree": 0, "too_close_to_tell": 1}, "mean_difference": -0.0533, "mean_absolute_difference_as_percent_of_the_mean_size": 1.0, "mean_absolute_difference_in_changes_between_members_as_percent_of_their_mean_size": 23.9}, "B2GP-PLYP-D3(BJ) against ωB97M-V": {"on_each_member's_sign": {"agree": 3, "disagree": 0}, "on_each_pair's_order": {"agree": 2, "disagree": 0, "too_close_to_tell": 1}, "mean_difference": -0.0133, "mean_absolute_difference_as_percent_of_the_mean_size": 1.7, "mean_absolute_difference_in_changes_between_members_as_percent_of_their_mean_size": 41.8}, "CCSD(T) against ωB97M-V": {"on_each_member's_sign": {"agree": 3, "disagree": 0}, "on_each_pair's_order": {"agree": 2, "disagree": 0, "too_close_to_tell": 1}, "mean_difference": 0.03, "mean_absolute_difference_as_percent_of_the_mean_size": 1.3, "mean_absolute_difference_in_changes_between_members_as_percent_of_their_mean_size": 29.9}}}, {"quantity": "the adiabatic electron affinity, in eV", "methods_and_checks": ["Single points in PySCF, in a triple-zeta basis with diffuse functions (quadruple zeta for CCSD(T)), on ωB97X-D3(BJ) structures, with a shared spin–orbit shift and, unless the value is vertical, zero-point energy. A member may never have been made. Each ion has the lowest form that any start reached. Other isomers weren't searched for, and may lie lower. The check that follows covers only the members that are marked as within it. On 36 measured adiabatic electron affinities of transition metals' compounds (mostly oxides and carbonyls, with only two halides), ωB97M-V is off by a mean of 0.20 eV (9.8%), which passes the limit of 12% that was set beforehand, as do its trends."], "members": [{"member": "WCp", "note": "It's within the check. The methods disagree on the spin of WCp⁻: the singlet is lower in B2GP-PLYP-D3(BJ), by up to 0.04 eV. The relaxed WCp⁻ is taken as the triplet in every method. In B2GP-PLYP-D3(BJ) the vertical affinity is above the adiabatic one, by up to 0.11 eV in electronic energy, which a method's own lowest structures and states couldn't give. These are single points on ωB97X-D3(BJ)'s, so at least one of the two values is poor there. Its own record has more doubts.", "ωB97M-V": 0.8, "PBE0-D3(BJ)": 0.68, "r²SCAN-D4": 0.79, "B2GP-PLYP-D3(BJ)": 0.71, "CCSD(T)": 1.02}, {"member": "WCpH", "ωB97M-V": 0.77, "PBE0-D3(BJ)": 0.68, "r²SCAN-D4": 0.74, "B2GP-PLYP-D3(BJ)": 0.91, "CCSD(T)": 0.97}, {"member": "WCpH2", "note": "The methods disagree on the spin of WCpH2: the doublet is lower in B2GP-PLYP-D3(BJ), by up to 0.05 eV. The relaxed WCpH2 is taken as the quartet in every method. Its own record has more doubts.", "ωB97M-V": 0.81, "PBE0-D3(BJ)": 0.79, "r²SCAN-D4": 0.85, "B2GP-PLYP-D3(BJ)": 0.93, "CCSD(T)": 0.96}], "agreement": {"margin": 0.05, "all methods": {"on_each_member's_sign": {"agree": 3, "disagree": 0}, "on_each_pair's_order": {"agree": 0, "disagree": 1, "too_close_to_tell": 2}}, "PBE0-D3(BJ) against ωB97M-V": {"on_each_member's_sign": {"agree": 3, "disagree": 0}, "on_each_pair's_order": {"agree": 0, "disagree": 0, "too_close_to_tell": 3}, "mean_difference": -0.0767, "mean_absolute_difference_as_percent_of_the_mean_size": 9.7, "mean_absolute_difference_in_changes_between_members_as_percent_of_their_mean_size": null}, "r²SCAN-D4 against ωB97M-V": {"on_each_member's_sign": {"agree": 3, "disagree": 0}, "on_each_pair's_order": {"agree": 0, "disagree": 0, "too_close_to_tell": 3}, "mean_difference": 0.0, "mean_absolute_difference_as_percent_of_the_mean_size": 3.4, "mean_absolute_difference_in_changes_between_members_as_percent_of_their_mean_size": null}, "B2GP-PLYP-D3(BJ) against ωB97M-V": {"on_each_member's_sign": {"agree": 3, "disagree": 0}, "on_each_pair's_order": {"agree": 0, "disagree": 0, "too_close_to_tell": 3}, "mean_difference": 0.0567, "mean_absolute_difference_as_percent_of_the_mean_size": 14.7, "mean_absolute_difference_in_changes_between_members_as_percent_of_their_mean_size": null}, "CCSD(T) against ωB97M-V": {"on_each_member's_sign": {"agree": 3, "disagree": 0}, "on_each_pair's_order": {"agree": 0, "disagree": 0, "too_close_to_tell": 3}, "mean_difference": 0.19, "mean_absolute_difference_as_percent_of_the_mean_size": 23.9, "mean_absolute_difference_in_changes_between_members_as_percent_of_their_mean_size": null}}}, {"quantity": "the peak of the total cross section for ionisation by electrons, in Å²", "methods_and_checks": ["The binary-encounter-Bethe (BEB) model, on PySCF's Hartree–Fock orbitals with its threshold moved to DFT's ionisation energy, or on G₀W₀'s levels from ωB97X-D3(BJ). Both have core potentials beyond Ne. On 1 measured peak cross section of a transition metal's compound, BEB on Hartree–Fock's levels is off by 0.30 Å² (2.0%), but that is too few to judge."], "members": [{"member": "WCp", "note": "The sextet of WCp lies too close to its quartet to be sure of its spin. WCp keeps 1 imaginary mode, of up to 73i cm⁻¹, which pushing the atoms that way didn't remove.", "BEB on Hartree–Fock's levels": 17.6, "BEB on G₀W₀'s levels": 20.0}, {"member": "WCpH", "BEB on Hartree–Fock's levels": 17.2, "BEB on G₀W₀'s levels": 20.0}, {"member": "WCpH2", "note": "The methods disagree on the spin of WCpH2: the doublet is lower in B2GP-PLYP-D3(BJ), by up to 0.05 eV. The relaxed WCpH2 is taken as the quartet in every method. ", "BEB on Hartree–Fock's levels": 16.5, "BEB on G₀W₀'s levels": 18.9}], "agreement": {"BEB on G₀W₀'s levels against BEB on Hartree–Fock's levels": {"on_each_member's_sign": {"agree": 3, "disagree": 0}, "on_each_pair's_order": {"agree": 2, "disagree": 0, "too_close_to_tell": 1}, "mean_difference": 2.53, "mean_absolute_difference_as_percent_of_the_mean_size": 14.8, "mean_absolute_difference_in_changes_between_members_as_percent_of_their_mean_size": 36.4}}}, {"quantity": "the mean static electronic polarisability, in Å³", "methods_and_checks": ["ωB97M-V without its VV10 term, in PySCF, with all electrons in x2c-TZVPPall and diffuse functions. The polarisability is the electronic part alone, from the dipole in small static fields. The check that follows covers only the members that are marked as within it. On 16 measured polarisabilities (of hydrides, halides, three metallocenes and OsO4), ωB97M-V is off by a mean of 0.31 Å³ (3.6%), which passes the limit of 6% that was set beforehand, as do its trends."], "members": [{"member": "WCp", "note": "The sextet of WCp lies too close to its quartet to be sure of its spin. WCp keeps 1 imaginary mode, of up to 73i cm⁻¹, which pushing the atoms that way didn't remove.", "ωB97M-V": 18.2}, {"member": "WCpH", "ωB97M-V": 14.5}, {"member": "WCpH2", "note": "The methods disagree on the spin of WCpH2: the doublet is lower in B2GP-PLYP-D3(BJ), by up to 0.05 eV. The relaxed WCpH2 is taken as the quartet in every method. ", "ωB97M-V": 14.3}]}]}